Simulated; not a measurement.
{"formula": "K2NpO2Br4", "space_group": "C2/m", "property": "effective masses", "method": {"name": "r²SCAN+rVV10 without spin–orbit coupling or phonons, as the bare bands' conductivity masses, averaged over each edge's carriers at 300 K", "program": "The DFT code and BoltzTraP2 26.3.1"}, "notes": ["A carrier's mass is the harmonic mean over directions.", "The distance to the next band is the least at one k-point, among the states within 0.1 eV of the edge.", "The masses are averaged over magnetic domains.", "The moments are held in their order, which a real crystal may have lost at 300 K. Another order, even of nearly the same energy, can halve or double a heavy mass.", "Values are capped at 50 mₑ. A heavier mass is only rough, and the interpolation's noise can make it far too light.", "In reality an actinide's 5f bands are much changed by spin–orbit coupling and by correlation, which are left out, so the figures for any edge that is made of them are only a rough guide.", "The remaining notes are on the crystal's structure and ground state.", "A partly filled 5f shell has several states in r²SCAN, and a calculation can end in one that is up to 0.1 eV per atom above the lowest, with another gap and another ranking of the magnetic orders.", "The ground state's moments on neptunium are the spins alone, without the orbital moments that spin–orbit coupling brings. The real moments on neptunium, and their order, may be quite different, or they may vanish.", "r²SCAN puts the filled 5f levels of neptunium too high and the empty ones too low, so the real gap may be much wider than r²SCAN's, as it was by 1.5 to 2 eV in our tests of three dioxides.", "With spin–orbit coupling a gap in r²SCAN+rVV10 is usually too narrow, so it needn't be nearer the real one than the gap without.", "r²SCAN+rVV10 can choose the wrong magnetic order, or give one to a crystal that really has none."], "caution": "Some of these results are doubtful; see the notes after them.", "structure": {"cell": {"a": 11.541, "b": 7.76, "c": 5.599, "beta": 90.07}, "sites": [["K", "4i", 0.3509, 0, 0.7457], ["Np", "2a", 0, 0, 0], ["O", "4i", 0.1114, 0, 0.2117], ["Br", "8j", 0.1188, 0.2616, 0.7527]], "relaxed_in": "r²SCAN+rVV10", "starting_structure": "a calculated one, made by putting other elements into a structure from the Materials Project or the Crystallography Open Database and relaxing it with the learned potential PET-OMat"}, "values": {"electron_mass_mₑ": "over 50", "electron_masses_by_direction_mₑ": {"at 21° from [10−1]": 34, "along b": "over 50", "at 18° from [101]": "over 50"}, "electron_density_of_states_mass_mₑ": 29, "effective_density_of_conduction_states_at_300_K_per_cm3": 3.9e+21, "distance_to_the_next_conduction_band_of_its_spin_eV": 0.0, "hole_mass_mₑ": "over 50", "hole_masses_by_direction_mₑ": {"along c": "over 50", "along a": "over 50", "along b": "over 50"}, "hole_density_of_states_mass_mₑ": 27, "effective_density_of_valence_states_at_300_K_per_cm3": 3.4e+21, "distance_to_the_next_valence_band_of_its_spin_eV": 0.47}, "ground_state": {"method": "r²SCAN+rVV10", "program": "dft", "energy_above_hull_meV_per_atom": 22, "magnetic_order": "antiferromagnetic"}, "notes_on_the_results": {"notes": ["Electrons: 33.5 mₑ at 21° from [10−1], 140 along b and 760 at 18° from [101], with a harmonic mean of 79. Their density-of-states mass, with all bands and valleys, is 29.1 mₑ. At the edge's own wavevector, the next band of its spin lies 0.06 eV higher. Among the states within 0.1 eV of the edge, that vertical distance falls to zero.", "Holes: 910 mₑ along c, over 100000 along a and over 100000 along b, with a harmonic mean of 2700. Their density-of-states mass, with all bands and valleys, is 26.5 mₑ. At the edge's own wavevector, the next band of its spin lies 0.58 eV lower. Among the states within 0.1 eV of the edge, that vertical distance falls to about 0.47 eV.", "The gap of these bands, 1.28 eV, is well under HSE06's, 2.86, so their edges may be other states than the real ones, or have other shapes.", "The magnetic cell is twice as large as the crystal's primitive cell. That folds the bands, so the next band can be the same one, brought from another wavevector."], "on_the_method": {"known_error": "We have no test on magnets or on bands as narrow as its electrons' and holes', whose masses depend strongly on the functional, and whose real carriers often hop as small polarons."}}, "run_times": {"this_property": ["r²SCAN+rVV10 single point with band energies, 5 runs (18 atoms, 120 k-points, spin-polarised): from 37 s (bands at 1 k-point) to 2.3 min (bands at 61 k-points) on 16 vCPUs, summing to 7.7 min.", "BoltzTraP2, band interpolation and Boltzmann transport (18 atoms, 12 bands, 75 irreducible k-points): 5 s on 4 vCPUs (Intel Xeon).", "Together these used 2.0 vCPU-hours."]}}